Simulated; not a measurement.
{"formula": "Ir5ZnGa4", "space_group": "P4/mmm", "property": "optical response and colour of a metal", "method": {"name": "r²SCAN", "program": "dft", "known_error": "In our tests on 21 metals, its reflectance near 633 nm missed the measured one by 4 percentage points in the median, but by 19 to 28 in copper, TiN and AuAl₂, and in an earlier test by 38 in VN."}, "notes": ["The spectrum is that of independent particles, without local fields or spin–orbit coupling. The free electrons' damping isn't calculated, but taken as 0.1 eV. The transitions between bands are smeared by 0.1 eV, and their lifetimes, which would smooth peaks and dips, are left out.", "A reflectance is a flat surface's at normal incidence, and the colour is that of its mirror reflection in daylight. They and ε are means over polarisations. The film is free-standing and has that mean ε, and the sunlight is AM1.5G. The sphere is far smaller than the wavelength, and a value for a range is a mean over photon energy.", "The lowest plasmon is taken as the first energy at which ε₁ rises through zero with an ε₂ under 2, or under 5 if that zero is sharp. The strongest peak of energy loss can lie far higher. Over 8 eV ε₁ often grazes zero, so the plasmon can be many eV wide, and another zero could have counted. Its energy hasn't been tested against measurement."], "values": {"unscreened_plasma_energy_of_free_electrons_eV": 5.04, "least_unscreened_plasma_energy_over_polarisations_eV": 4.76, "polarisation_of_plasmon_and_onset": "none, as they are those of the mean ε", "lowest_plasmon_eV": 19.9, "interband_onset_eV": null, "reflectance_percent": {"450 nm": 45, "550 nm": 46, "633 nm": 49, "650 nm": 50}, "permittivity_at_633_nm": {"ε1": 1.8, "ε2": 17}, "interband_ε2": {"0.5 eV": 30, "0.75 eV": 17, "1 eV": 22, "1.25 eV": 22, "1.5 eV": 20, "2 eV": 16, "3 eV": 13, "5 eV": 6.8}, "colour_CIELAB": {"L*": 74, "a*": 2, "b*": 2, "C*": 2}, "sunlight_absorbed_by_an_opaque_piece_percent": 46, "daylight_through_a_10_nm_film_percent": 28, "width_of_hyperbolic_range_eV": 0.0, "absorption_of_a_small_sphere_in_water_um2_per_um3": {"400 to 700 nm": 15, "700 to 1350 nm": 6.5}, "mean_interband_ε2_from_800_to_2500_nm": 21}, "structure": {"cell": {"a": 3.02, "c": 15.078}, "sites": [["Ir", "1a", 0, 0, 0], ["Ir", "2g", 0, 0, 0.1996], ["Ir", "2g", 0, 0, 0.3979], ["Zn", "1d", 0.5, 0.5, 0.5], ["Ga", "2h", 0.5, 0.5, 0.1011], ["Ga", "2h", 0.5, 0.5, 0.3042]], "relaxed_in": "r²SCAN", "starting_structure": "a calculated one from the Alexandria database"}, "ground_state": {"method": "r²SCAN", "program": "dft", "energy_above_hull_meV_per_atom": 13, "magnetic_order": "none"}, "notes_on_the_results": {"notes": ["The free electrons' plasma energy is 5.04 eV (5.2 across c and 4.8 along c). The mean ε₁ first rises through zero at 1.50 eV, but with an ε₂ of 21 that is too damped to count as a plasmon. The lowest zero that is sharp, or has little loss, is the plasmon at 19.90 eV.", "Up to 8 eV, the mean ε₂ of the transitions between bands has a local peak of 23 at 1.2 eV. It is already over 1 at 0.3 eV, the lowest energy that is looked at, so no onset is given. A clear window, in which it stays under 1 just above the plasmon, is looked for only where the plasmon lies under 5 eV.", "The absorption of a small sphere of it in water has no strong, clear peak between 0.5 and 5 eV, but rises to 59 μm² per μm³ by 5 eV. The sphere's plasmon needs ε₁ near −3.5 and a small ε₂.", "From 1.37 eV to 1.70 eV, ε₁ is negative for one polarisation and positive for another, and that is the widest of several such stretches. But to count as hyperbolic it has to be larger in size than ε₂ in both, and no such range is 0.05 eV wide. Within that stretch it comes nearest at 1.58 eV, where ε is 1.1 + 20i across c and −1.2 + 21i along c."]}, "run_times": {"this_property": ["r²SCAN single point with independent-particle optics (10 atoms, 392 k-points, 144 bands, k·p interpolation between the k-points): 1.9 min on 4 vCPUs (AMD EPYC)."]}}